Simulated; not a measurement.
{"material": "amorphous Ge₃₂Se₄₄S₂₄", "family": "infrared chalcogenide glasses", "design": {"base": "Se", "second": "Ge", "second_percent": 32, "third": "S", "third_percent": 24, "fourth": null, "fourth_percent": 0}, "nominal_atomic_percent": {"Ge": 32.0, "S": 24.0, "Se": 44.0}, "method": "A learned potential (a NEP) cooled 6 melts of about 100 atoms (starting temperature 1200 K) at 0.7 K/ps, under 0.3 GPa, and another, PET-MAD, annealed them. r²SCAN+rVV10 then relaxed each glass's atoms and volume at 0 K. The melts were cooled under a load, which was chosen to bring six trial glasses near their measured densities. So fast a quench leaves more disorder than a real glass has, and the composition may really crystallise or unmix. VASP then calculated the cells in r²SCAN+rVV10 at one k-point, without spin. A cell counts as relaxed if no force is over 0.15 eV/Å. A learned potential proposes how the ions follow a strain or a field, and directions in which it slides are pinned. That can leave one cell's modulus a fifth too high. The moduli are Voigt's averages, an upper bound. Neighbours are counted within 0.4 Å of the sum of their covalent radii but not across four-membered rings, and their means are over the atoms. The mean bond length averages each kind of bond's median. The formation energy is from the elements' crystals and molecules, whose runs had their own cutoff and k-meshes, with no correction. The electrons' responses are plain r²SCAN's. The spectrum is of independent electrons on a finer mesh, with the empty bands raised by HSE06's shift. Tauc's line is fitted where α is 100,000 to 400,000 per cm. The index is at 1550 nm, from that spectrum alone. The index leaves out the defects' absorption, below the Tauc gap or under 0.25 eV in r²SCAN. A nearly gapless cell's index can be a fifth from the others'.", "check_against_measurements": {"summary": "Against measurements on chalcogenide films and glasses, this method's mean error, and its root-mean-square error in a change, were: density 3% low and 4% (32 cases, and 1 with no value); Young's modulus 14% low and 20% (32 cases); index 7% high and 11% (18 cases); dielectric constant κ 4% high and 24% (8 cases, and 2 with no value); Tauc gap 22% low and 29% (27 cases). Over amorphous materials of all sorts, they were 1% high and 2% for 50 bond lengths, and 1% high and 13% for 53 coordination numbers. Between like materials the Tauc gap did no better than predicting no change. There were too few cases to judge dielectric constant κ. No formation energy or thermal conductivity was compared.", "properties": {"density": {"bar": "met", "least_change_taken_as_resolved": "10%"}, "Young's modulus": {"bar": "missed, with an error in a change of 20%, against a bar of 13% and 44% for predicting no change", "least_change_taken_as_resolved": "22%"}, "refractive index": {"bar": "missed, with an error in a change of 11%, against a bar of 3.5% and 22% for predicting no change", "least_change_taken_as_resolved": "13%"}, "mean bond length": {"bar": "missed, with an error in a change of 2.7% among films, against a bar of 2% and 22% for predicting no change", "least_change_taken_as_resolved": "4%"}, "mean coordination number": {"bar": "missed, with an error in a change of 13% (15% among films), against a bar of 10% and 69% for predicting no change", "least_change_taken_as_resolved": "17%"}}, "failed": {"Tauc gap, between like materials": "an error in a change of 29%, against a bar of 9% and 24% for predicting no change"}}, "remarks": ["Tauc's line is fitted to the cells' mean r²SCAN spectrum of independent electrons, raised by that much, where α is 100,000 to 400,000 cm⁻¹."], "density_g_per_cm3": {"mean": 3.695, "standard_error": 0.03, "cells": 6}, "youngs_modulus_gpa": {"mean": 16.251, "standard_error": 1.175, "cells": 6}, "refractive_index": {"mean": 2.32, "standard_error": 0.022, "cells": 4}, "static_dielectric_constant": {"mean": 7.35, "standard_error": 0.259, "cells": 4}, "tauc_gap_ev": {"mean": 1.602, "standard_error": 0.073, "cells": 4}, "mean_coordination": {"mean": 2.637, "standard_error": 0.006, "cells": 6}, "mean_bond_length_angstrom": {"mean": 2.327, "standard_error": 0.001, "cells": 6}, "formation_energy_ev_per_atom": {"mean": -0.226, "standard_error": 0.002, "cells": 6}, "reuss_lower_bound_on_youngs_modulus_gpa": 13.188, "neighbours": {"Ge": {"S": {"number": 1.458, "median_distance_angstrom": 2.243}, "Se": {"number": 2.495, "median_distance_angstrom": 2.377}}, "S": {"Ge": {"number": 1.944, "median_distance_angstrom": 2.243}, "Se": {"number": 0.049, "median_distance_angstrom": 2.211}}, "Se": {"Ge": {"number": 1.814, "median_distance_angstrom": 2.377}, "S": {"number": 0.027, "median_distance_angstrom": 2.211}, "Se": {"number": 0.182, "median_distance_angstrom": 2.353}}}, "spectrum": {"note": "Near and below the gap it includes the defect states that so fast a quench leaves.", "photon_energy_ev": [0.6, 1.1, 1.6, 2.1, 2.6, 3.1, 3.6, 4.1, 4.6], "epsilon_2": [0.0, 0.0, 0.004, 0.469, 1.297, 2.656, 3.974, 4.337, 4.259]}, "notes_on_the_results": {"remarks": ["HSE06's highest filled and lowest empty levels at Γ, which may be a defect's, lie 1.82, 1.72, 1.78, 1.62 eV apart in the cells. It puts the six levels on each side of the gap 0.62 eV further apart, on average, than r²SCAN does.", "The cells' own indices are 2.293, 2.315, 2.289, 2.381, and those cells' mean density is 3.688 g/cm³."]}, "run_times": ["melt and quench on a learned NEP in LAMMPS, and an anneal on PET-MAD-S 1.6, 6 runs (100 atoms): 1,311 to 1,433 s each on 4 vCPUs (AMD EPYC).", "r²SCAN+rVV10 relaxation in VASP, 6 runs (100 atoms): 354 to 2,252 s each on 16 vCPUs (AMD EPYC).", "r²SCAN response to a field in VASP, 4 runs (100 atoms): 1,121 to 2,843 s each on 16 vCPUs (AMD EPYC, Intel Xeon).", "r²SCAN+rVV10 force constants in VASP, 4 runs (100 atoms): 623 to 1,153 s each on 16 vCPUs (AMD EPYC).", "r²SCAN+rVV10 elastic constants in VASP, 6 runs (100 atoms): 820 to 1,438 s each on 16 vCPUs (AMD EPYC, Intel Xeon).", "HSE06 levels in VASP, 4 runs (100 atoms): 176 to 240 s each on 16 vCPUs (AMD EPYC, Intel Xeon).", "r²SCAN optical spectrum in VASP, 4 runs (100 atoms): 501 to 1,292 s each on 16 vCPUs (AMD EPYC, Intel Xeon)."]}